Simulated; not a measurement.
{"material": "amorphous Ge₂₂Se₆₆S₇Te₅", "family": "selector and phase-change alloys", "design": {"base": "Se", "second": "Te", "second_percent": 5, "third": "Ge", "third_percent": 22, "fourth": "S", "fourth_percent": 7}, "nominal_atomic_percent": {"Ge": 22.0, "S": 7.0, "Se": 66.0, "Te": 5.0}, "method": "One cell of this glass, which learned potentials quenched from the melt and DFT then relaxed. One cell's values scatter about the glass's. The melts were cooled under a load, which was chosen to bring six trial glasses near their measured densities. So fast a quench leaves more disorder than a real glass has, and the composition may really crystallise or unmix. VASP then calculated the cells in r²SCAN+rVV10 at one k-point, without spin. A cell counts as relaxed if no force is over 0.15 eV/Å. A learned potential proposes how the ions follow a strain or a field, and directions in which it slides are pinned. That can leave one cell's modulus a fifth too high. The moduli are Voigt's averages, an upper bound. Neighbours are counted within 0.4 Å of the sum of their covalent radii but not across four-membered rings, and their means are over the atoms. The mean bond length averages each kind of bond's median. The formation energy is from the elements' crystals and molecules, whose runs had their own cutoff and k-meshes, with no correction. The electrons' responses are plain r²SCAN's. The spectrum is of independent electrons on a finer mesh, with the empty bands raised by HSE06's shift. Tauc's line is fitted where α is 100,000 to 400,000 per cm. The index is at 1550 nm, from that spectrum alone. The index leaves out the defects' absorption, below the Tauc gap or under 0.25 eV in r²SCAN. A nearly gapless cell's index can be a fifth from the others'.", "check_against_measurements": {"summary": "Against measurements on chalcogenide films and glasses, this method's mean error, and its root-mean-square error in a change, were: density 3% low and 4% (32 cases, and 1 with no value); Young's modulus 14% low and 20% (32 cases); index 7% high and 11% (18 cases); dielectric constant κ 4% high and 24% (8 cases, and 2 with no value); Tauc gap 22% low and 29% (27 cases). Over amorphous materials of all sorts, they were 1% high and 2% for 50 bond lengths, and 1% high and 13% for 53 coordination numbers. Between like materials the Tauc gap did no better than predicting no change. There were too few cases to judge dielectric constant κ. No formation energy or thermal conductivity was compared.", "properties": {"density": {"bar": "met", "least_change_taken_as_resolved": "10%"}, "Young's modulus": {"bar": "missed, with an error in a change of 20%, against a bar of 13% and 44% for predicting no change", "least_change_taken_as_resolved": "22%"}, "refractive index": {"bar": "missed, with an error in a change of 11%, against a bar of 3.5% and 22% for predicting no change", "least_change_taken_as_resolved": "13%"}, "mean bond length": {"bar": "missed, with an error in a change of 2.7% among films, against a bar of 2% and 22% for predicting no change", "least_change_taken_as_resolved": "4%"}, "mean coordination number": {"bar": "missed, with an error in a change of 13% (15% among films), against a bar of 10% and 69% for predicting no change", "least_change_taken_as_resolved": "17%"}}, "failed": {"Tauc gap, between like materials": "an error in a change of 29%, against a bar of 9% and 24% for predicting no change"}}, "atoms_in_the_cell": {"Ge": 22, "S": 7, "Se": 66, "Te": 5}, "density_g_per_cm3": 4.098, "youngs_modulus_gpa": 13.284, "mean_coordination": 2.44, "mean_bond_length_angstrom": 2.377, "formation_energy_ev_per_atom": -0.116, "static_dielectric_constant": 7.519, "refractive_index": 2.478, "tauc_gap_ev": 1.681, "bulk_modulus_gpa": 10.927, "shear_modulus_gpa": 5.12, "electronic_dielectric_constant": 6.022, "hse06_gap_between_levels_at_gamma_ev": 1.905, "failures": [], "structure_from_the_learned_potential": {"cubic_cell_side_angstrom": 14.699, "positions_angstrom": {"Ge": [[10.706, 6.485, 0.548], [0.678, 3.104, 7.644], [4.683, 1.945, 14.673], [7.748, 2.08, 13.034], [12.63, 6.459, 11.9], [13.596, 0.554, 3.582], [7.32, 7.035, 0.876], [1.61, 8.712, 1.91], [4.56, 1.228, 11.414], [1.768, 9.09, 5.482], [14.567, 13.504, 1.291], [8.429, 11.904, 6.012], [14.385, 0.328, 7.078], [9.34, 9.974, 9.094], [0.91, 6.123, 7.329], [8.632, 7.096, 8.854], [9.863, 4.176, 10.67], [7.843, 1.465, 6.503], [12.077, 3.782, 2.668], [4.246, 6.916, 0.596], [5.878, 4.438, 5.568], [9.462, 3.607, 4.312]], "S": [[14.349, 7.759, 8.226], [9.635, 2.774, 6.353], [10.565, 8.103, 9.334], [13.49, 8.53, 11.612], [8.814, 5.381, 1.039], [2.451, 7.01, 5.961], [8.056, 5.467, 10.273]], "Se": [[1.319, 6.75, 13.1], [13.971, 1.719, 8.971], [6.507, 12.784, 1.786], [6.114, 6.62, 6.499], [9.725, 3.447, 12.941], [11.959, 5.087, 10.059], [8.478, 6.569, 6.532], [12.556, 5.054, 0.725], [3.766, 4.138, 4.529], [0.912, 13.99, 3.384], [2.819, 9.944, 3.552], [5.895, 11.901, 11.504], [7.327, 10.287, 4.657], [9.868, 14.353, 14.641], [0.914, 8.159, 11.206], [5.049, 11.406, 0.466], [2.773, 10.184, 7.349], [4.199, 14.617, 9.495], [11.209, 5.217, 4.355], [14.196, 2.737, 2.84], [14.625, 12.702, 7.363], [8.1, 14.587, 8.311], [14.51, 5.068, 12.419], [3.011, 8.856, 14.678], [14.191, 4.596, 6.242], [14.224, 9.718, 1.315], [10.281, 10.927, 7.12], [0.635, 0.399, 14.35], [8.613, 9.046, 0.664], [7.565, 0.356, 4.411], [9.593, 12.08, 0.333], [14.173, 9.514, 5.052], [2.492, 5.266, 0.856], [5.923, 2.67, 7.17], [7.183, 8.977, 9.103], [10.477, 8.403, 1.95], [2.65, 2.632, 11.755], [6.793, 12.81, 7.486], [4.026, 10.964, 10.411], [14.096, 14.489, 12.478], [12.504, 0.669, 5.662], [3.24, 1.349, 1.766], [13.069, 7.963, 6.452], [8.267, 14.464, 12.902], [6.533, 2.506, 11.055], [12.188, 1.309, 12.532], [2.052, 4.655, 8.804], [1.673, 1.374, 6.313], [10.073, 2.296, 9.24], [6.898, 2.564, 0.517], [5.807, 11.853, 3.81], [9.226, 11.434, 10.96], [11.549, 11.137, 14.084], [0.503, 11.504, 0.159], [9.424, 13.653, 4.718], [6.227, 10.514, 13.386], [10.626, 7.19, 12.977], [12.344, 13.934, 2.017], [4.614, 14.656, 13.388], [7.319, 4.314, 3.678], [3.922, 3.817, 13.335], [1.426, 6.463, 2.639], [5.946, 6.58, 13.684], [1.987, 14.331, 10.171], [5.602, 7.197, 2.521], [10.301, 2.207, 2.571]], "Te": [[2.438, 12.596, 6.786], [10.971, 0.247, 10.606], [1.971, 12.008, 11.398], [11.64, 11.932, 11.667], [4.44, 1.703, 3.943]]}}, "structure_relaxed_by_dft": {"cubic_cell_side_angstrom": 14.594, "positions_angstrom": {"Ge": [[10.571, 6.504, 0.473], [0.728, 3.143, 7.81], [4.702, 1.817, 0.02], [7.736, 1.857, 13.008], [12.44, 6.402, 11.707], [13.568, 0.758, 3.689], [7.178, 7.025, 0.968], [1.512, 8.661, 1.932], [4.534, 1.078, 11.313], [1.799, 8.994, 5.484], [14.51, 13.535, 1.422], [8.19, 11.801, 5.741], [14.363, 0.39, 7.133], [9.17, 9.964, 8.85], [0.951, 6.139, 7.456], [8.492, 7.054, 8.791], [9.712, 4.067, 10.52], [7.816, 1.464, 6.43], [12.024, 3.901, 2.69], [4.106, 6.83, 0.638], [5.77, 4.406, 5.57], [9.385, 3.697, 4.318]], "S": [[14.294, 7.823, 8.297], [9.542, 2.88, 6.368], [10.421, 8.125, 9.248], [13.293, 8.491, 11.536], [8.709, 5.392, 1.055], [2.473, 6.912, 5.987], [7.884, 5.333, 10.095]], "Se": [[1.185, 6.626, 12.991], [14.009, 1.665, 9.137], [6.642, 12.718, 1.445], [5.948, 6.595, 6.506], [9.624, 3.354, 12.831], [11.745, 5.092, 9.833], [8.305, 6.625, 6.441], [12.46, 5.12, 0.704], [3.641, 4.027, 4.57], [0.973, 14.057, 3.507], [2.785, 9.886, 3.538], [5.865, 11.845, 11.147], [6.847, 10.335, 4.434], [10.155, 14.03, 14.321], [0.843, 8.134, 11.2], [5.617, 10.917, 0.152], [2.72, 10.139, 7.357], [4.139, 14.366, 9.386], [11.106, 5.341, 4.352], [14.176, 2.932, 2.897], [14.534, 12.639, 7.012], [8.187, 14.44, 8.147], [14.284, 4.966, 12.203], [2.916, 8.799, 0.016], [14.008, 4.627, 6.503], [14.027, 9.689, 1.346], [9.948, 10.504, 6.658], [0.758, 0.429, 14.302], [8.332, 9.121, 0.918], [7.559, 0.441, 4.279], [10.102, 11.922, 0.569], [14.096, 9.348, 5.004], [2.382, 5.158, 0.897], [5.856, 2.602, 7.13], [7.036, 8.92, 9.123], [10.431, 8.47, 1.812], [2.599, 2.438, 11.731], [6.72, 12.771, 7.323], [3.907, 10.704, 10.48], [14.005, 14.429, 12.503], [12.481, 0.947, 5.781], [3.272, 1.226, 1.832], [12.982, 7.909, 6.544], [8.033, 14.067, 13.139], [6.527, 2.344, 11.023], [12.303, 1.57, 12.53], [2.16, 4.683, 8.91], [1.737, 1.492, 6.395], [10.25, 2.172, 9.129], [6.885, 2.507, 0.569], [5.559, 12.008, 3.362], [9.254, 11.76, 10.409], [11.274, 10.444, 13.54], [0.4, 11.518, 0.249], [9.333, 13.498, 4.508], [6.84, 10.499, 12.827], [10.358, 6.972, 12.752], [12.303, 14.027, 2.151], [4.679, 14.416, 13.31], [7.218, 4.359, 3.685], [3.903, 3.673, 13.254], [1.349, 6.402, 2.676], [5.834, 6.588, 13.633], [1.935, 14.034, 10.076], [5.416, 7.085, 2.592], [10.288, 2.27, 2.623]], "Te": [[2.47, 12.492, 6.56], [10.822, 0.365, 10.838], [2.086, 11.956, 11.653], [11.601, 11.759, 11.486], [4.428, 1.618, 4.031]]}}, "run_times": ["melt and quench on a learned NEP in LAMMPS, and an anneal on PET-MAD-S 1.6, 6 runs (100 atoms): 722 to 1,755 s each on 4 vCPUs (AMD EPYC, Intel Xeon).", "r²SCAN+rVV10 relaxation in VASP, 6 runs (100 atoms): 375 to 1,926 s each on 16 vCPUs (AMD EPYC, Intel Xeon).", "r²SCAN response to a field in VASP, 3 runs (100 atoms): 1,198 to 2,534 s each on 16 vCPUs (AMD EPYC, Intel Xeon).", "r²SCAN+rVV10 force constants in VASP, 3 runs (100 atoms): 654 to 1,152 s each on 16 vCPUs (AMD EPYC, Intel Xeon).", "r²SCAN+rVV10 elastic constants in VASP, 6 runs (100 atoms): 1,204 to 1,800 s each on 16 vCPUs (AMD EPYC).", "HSE06 levels in VASP, 4 runs (100 atoms): 171 to 245 s each on 16 vCPUs (AMD EPYC).", "r²SCAN optical spectrum in VASP, 4 runs (100 atoms): 546 to 782 s each on 16 vCPUs (AMD EPYC, Intel Xeon).", "r²SCAN response to a field in VASP, with no result: 11,176 s on 16 vCPUs (AMD EPYC)."]}